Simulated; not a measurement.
{"formula": "Y4Te3Se4", "space_group": "C2/m", "property": "Seebeck coefficient against doping and temperature", "of": {"carriers": "electrons"}, "method": {"name": "Boltzmann equation at a constant relaxation time, on r²SCAN's bands with spin–orbit coupling and without rVV10", "program": "The DFT code and BoltzTraP2 26.3.1", "known_error": "In our only tests with gaps over 1 eV in r²SCAN, on three oxides and TiCoSb, whose gaps reach 2.2 eV, it fell short of all 14 measured coefficients, typically by a third."}, "notes": ["BoltzTraP2 interpolated the bands from 542 k-points that symmetry leaves distinct, and misses further points near the edges by about 1 meV.", "Each mass is that of one parabolic band with as many electrons and the same conductivity or Seebeck coefficient.", "While one sign of carrier conducts, the coefficient depends on how the relaxation time changes with energy, and not on its length. The second set of values has scattering in proportion to the density of states, which in doped crystals missed measurements by more, nearly always falling short, and sometimes had the wrong sign.", "The highest power factor is sought among the dopings of 10¹⁷ to 10²¹ per cm³ that give the coefficient the carriers' own sign, and leave the Fermi level within 0.5 eV of the gap.", "Doping only moves the Fermi level in the static crystal's bands, which is crude at 10²¹ per cm³. Phonon drag and polarons are left out, and whether the crystal can be so doped or so heated isn't calculated.", "The remaining notes are on the crystal's structure and ground state.", "The gap in r²SCAN+rVV10 is typically 20 to 30% too narrow, by our tests."], "caution": "Some of these results are doubtful; see the notes after them.", "structure": {"cell": {"a": 6.974, "b": 13.938, "c": 6.957, "beta": 105.62}, "sites": [["Y", "8j", 0.2404, 0.3425, 0.744], ["Te", "2a", 0, 0, 0], ["Te", "4i", 0.376, 0, 0.6265], ["Se", "4g", 0, 0.2899, 0], ["Se", "4h", 0, 0.2047, 0.5]], "relaxed_in": "r²SCAN+rVV10", "starting_structure": "a calculated one, made by putting other elements into a structure from the Materials Project or the Crystallography Open Database and relaxing it with the learned potential PET-OMat"}, "values": {"net_doping_per_cm3": [1e+18, 1e+19, 1e+20, 1e+21], "seebeck_coefficient_microvolt_per_K": {"300 K": [-591, -397, -228, -78], "600 K": [-698, -500, -305, -112], "900 K": [-728, -531, -333, -131]}, "seebeck_coefficient_with_scattering_by_density_of_states_microvolt_per_K": {"300 K": [-459, -265, -104, -85], "600 K": [-617, -420, -237, -113], "900 K": [-690, -492, -300, -128]}, "seebeck_coefficient_by_axis_microvolt_per_K": {"best conducting": {"300 K": [-598, -404, -234, -81], "600 K": [-702, -504, -308, -112], "900 K": [-728, -530, -332, -127]}, "second": {"300 K": [-535, -340, -166, -12], "600 K": [-632, -434, -240, -153], "900 K": [-774, -582, -388, -224]}, "third": {"300 K": [-556, -362, -188, -54], "600 K": [-685, -488, -297, -63], "900 K": [-669, -480, -284, -100]}}, "conductivity_over_relaxation_time_1e18_per_ohm_m_s": {"300 K": [0.043, 0.42, 4.0, 34], "600 K": [0.035, 0.35, 3.5, 31], "900 K": [0.031, 0.31, 3.1, 28]}, "conductivity_over_relaxation_time_by_axis_1e18_per_ohm_m_s": {"best conducting": {"300 K": [0.11, 1.1, 11, 96], "600 K": [0.097, 0.97, 9.6, 87], "900 K": [0.087, 0.86, 8.6, 77]}, "second": {"300 K": [0.0099, 0.097, 0.8, 2.8], "600 K": [0.0049, 0.048, 0.44, 3.2], "900 K": [0.004, 0.04, 0.39, 4.0]}, "third": {"300 K": [0.0066, 0.065, 0.57, 2.8], "600 K": [0.0042, 0.042, 0.4, 2.4], "900 K": [0.0033, 0.032, 0.31, 2.0]}}, "undoped_seebeck_coefficient_microvolt_per_K": {"900 K": -440}, "undoped_seebeck_coefficient_with_scattering_by_density_of_states_microvolt_per_K": {"900 K": -530}, "undoped_seebeck_coefficient_by_axis_microvolt_per_K": {"best conducting": {"900 K": -852}, "second": {"900 K": 723}, "third": {"900 K": 493}}, "undoped_conductivity_over_relaxation_time_1e18_per_ohm_m_s": {"900 K": 0.0013}, "undoped_conductivity_over_relaxation_time_by_axis_1e18_per_ohm_m_s": {"best conducting": {"900 K": 0.0028}, "second": {"900 K": 0.00063}, "third": {"900 K": 0.00045}}, "undoped_carriers_of_each_sign_per_cm3": {"900 K": 3e+16}, "fermi_level_above_the_conduction_band_bottom_eV": {"300 K": [-0.1, -0.04, 0.03, 0.14], "600 K": [-0.27, -0.16, -0.03, 0.13], "900 K": [-0.47, -0.29, -0.11, 0.11]}, "conductivity_mass_in_electron_masses": {"300 K": [0.66, 0.66, 0.7, 0.83], "600 K": [0.79, 0.8, 0.81, 0.91], "900 K": [0.9, 0.9, 0.91, 1.0]}, "seebeck_mass_in_electron_masses": {"300 K": [2.1, 2.2, 2.6, 2.7], "600 K": [2.4, 2.4, 2.5, 2.1], "900 K": [2.1, 2.1, 2.0, 1.7]}, "highest_power_factor_over_relaxation_time_1e10_W_per_m_K2_s": {"300 K": 30, "600 K": 48, "900 K": 55}, "doping_at_that_power_factor_per_cm3": {"300 K": 4e+20, "600 K": 5e+20, "900 K": 5e+20}, "seebeck_coefficient_at_that_power_factor_microvolt_per_K": {"300 K": -139, "600 K": -178, "900 K": -186}, "gap_of_these_bands_eV": 1.53}, "ground_state": {"method": "r²SCAN+rVV10", "program": "dft", "energy_above_hull_meV_per_atom": 11, "magnetic_order": "none"}, "notes_on_the_results": {"notes": ["The bands have a gap of 1.53 eV, against a gap of 1.61 eV without spin–orbit coupling.", "Within 0.3 eV of their bottom, the conduction bands have minima at the zone-boundary point k = (0, 0, 0.5) (one valley) and at a point near k = (0.25, 0.98, −0.25) (2 valleys, 0.06 eV higher). Here k is in the reciprocal axes of the conventional cell. Valleys with a barrier of under 15 meV between them count as one.", "The undoped values hang on the gap, and the coefficient above all on the assumption that electrons and holes have the same relaxation time. At 900 K they hold only for a perfect crystal, since a real one's defects can outnumber so few carriers. At 300 and 600 K the gap is too wide for the sums to give them.", "The values without an axis are for grains of all orientations side by side. In so low a symmetry the axes are the conductivity's principal ones, which are found anew at each doping and temperature. It can conduct under 5% as well along the second and along the third as it does at best, so the coefficient there is of little use."]}, "run_times": {"this_property": ["r²SCAN single point, 2 runs (11 atoms): 11 s (36 k-points) and 25 s (135 k-points) on 4 vCPUs (AMD EPYC).", "r²SCAN single point with band energies, 2 runs (11 atoms, 36 k-points): 9 s (bands at 76 k-points) and 10 s (bands at 81 k-points) on 16 vCPUs (AMD EPYC).", "r²SCAN single point with band energies (11 atoms, 36 k-points, bands at 50 k-points): 25 s on 4 vCPUs (AMD EPYC).", "r²SCAN+SOC single point with band energies, 5 runs (11 atoms, 36 k-points): from 22 s (bands at 46 k-points) to 98 s (bands at 132 k-points) on 16 vCPUs, summing to 4.5 min.", "BoltzTraP2, band interpolation and Boltzmann transport (11 atoms, 9 bands, 542 irreducible k-points): 5 s on 4 vCPUs (AMD EPYC).", "BoltzTraP2, band interpolation and search for valleys (11 atoms, 9 bands, 542 irreducible k-points): 3 s on 4 vCPUs (AMD EPYC).", "Together these used 82 vCPU-minutes."]}}